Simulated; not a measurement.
{"formula": "CrCl3", "space_group": "C2/m", "property": "relaxed structure and ground state", "method": {"name": "PBE", "program": "VASP 6.6.1", "in_general": "The crystal is relaxed with density functional theory in VASP, a plane-wave PAW code, using PBE, a GGA functional, with spin. DFT starts from a learned potential's guess (PET-MAD or PET-OMat) where that lies near the starting structure, and from the starting structure too where the guess goes far. A few collinear magnetic orders are tried wherever a moment survives, and the relaxation keeps the starting symmetry unless such an order lowers it. All this is at 0 K, for perfectly ordered crystals, without zero-point energy, spin–orbit coupling, a Hubbard U or long-range dispersion forces. VASP gives the energies, forces and stresses, and our own optimiser moves the atoms and the cell, with the stress corrected for the finite cutoff.", "caveats": ["An early structure has it in P3₂12. This is the accepted one at room temperature, in C2/m."]}, "caution": "Some of these results are doubtful; see the notes after them.", "structure": {"cell": {"a": 6.062, "b": 10.498, "c": 6.995, "beta": 105.7}, "sites": [["Cr", "4g", 0, 0.1667, 0], ["Cl", "4i", 0.2018, 0, 0.1984], ["Cl", "8j", 0.2419, 0.32, 0.1983]], "relaxed_in": "PBE", "starting_structure": "a calculated one from the Materials Project", "before_relaxation": {"space_group": "C2/m", "cell": {"a": 6, "b": 10.383, "c": 6.29, "beta": 107.49}, "sites": [["Cr", "4g", 0, 0.1667, 0], ["Cl", "4i", 0.2135, 0, 0.2234], ["Cl", "8j", 0.2481, 0.3222, 0.2224]]}}, "values": {"volume_Å3_per_atom": 26.79, "density_g_per_cm3": 2.45, "formation_energy_eV_per_atom": -1.179, "band_gap_eV": 1.7, "least_direct_gap_eV": 1.75, "magnetic_order": "ferromagnetic", "net_spin_moment_μB_per_formula_unit": 3.0, "largest_atomic_spin_moment_μB": 2.66}, "notes_on_the_results": {"notes": ["Relaxed CrCl₃: space group C2/m, 8 atoms in the primitive cell, 26.79 Å³ per atom, 2.45 g/cm³", "Neighbours: Cr has 6 Cl at 2.36 Å [CrCl₆ octahedron, angles 84 to 94°]. Cl1 has 2 Cr at 2.36 Å (96° apart). Cl2 has 2 Cr at 2.36 Å (96° apart). The shortest Cr–Cr distance is 3.50 Å.", "The strongest bonds, judged by their lengths, form layers, and the shortest contact between those is Cl–Cl at 4.45 Å.", "Formation energy: −1.179 eV per atom, from antiferromagnetic bcc Cr (space group Im-3m) and Cl₂ molecules.", "Magnetism: undecided, since the lowest states are too close to rank with confidence. One has opposed spins and no net moment, and the results here are for another, which is ferromagnetic, with a net moment of 3.00 μB per formula unit (μ₀M = 0.326 T). The moments within atomic spheres, whose radii are about 0.4 of each atom's shortest bond and so grow with it, are Cr 2.66 μB.", "No state is clearly lower than this one, of those found from 20 collinear starts. On the structure relaxed from parallel spins, rougher runs with fewer k-points give the states these energies in meV per Cr, by the share of Cr–Cr pairs that are opposed: none at 3.50 Å, 1/5 at 6.99 Å and half at 7.04 Å, −0.2; none at 3.50 Å, 2/5 at 6.99 Å and all at 7.04 Å, −0.1; parallel, 0; 1/3 at 3.50 Å, all at 6.99 Å and half at 7.04 Å, +3.6; all at 3.50 Å, 3/5 at 6.99 Å and all at 7.04 Å, +8.5. With each relaxed and with the full k-points, the best other state lies 0.1 meV per Cr lower. That is within these runs' error, and here parallel spins are shown. In the rougher runs, an opposed order at +3.7 meV per Cr has a gap in PBE that is 0.17 eV wider than parallel spins'. The list leaves out further states, from +3.7 up.", "Band gap (PBE): 1.70 eV, indirect, from the zone-boundary point k = (0, 1, 0) to the zone-boundary point k = (0, 1, 0.5). Both edges belong to the majority spin. The least direct gap within one spin is 1.75 eV, at the zone-boundary point k = (0, 1, 0.5). Here k is in the reciprocal axes of the conventional cell."]}, "run_times": {"this_calculation": ["VASP, PBE single point, 14 runs (8 atoms, light settings): from 18 s (3×3×3 k-mesh) to 60 s (84 k-points, spin-polarised) on 16 vCPUs, summing to 8.8 min.", "VASP, PBE single point, 15 runs (spin-polarised, light settings): from 40 s (16 atoms, 12 k-points) to 3.5 min (32 atoms, 12 k-points) on 32 vCPUs, summing to 20 min.", "The learned potential PET-OMat, finite-difference Hessian to precondition DFT's relaxation, 5 runs: from 9 s (16 atoms) to 12 s (32 atoms) on 4 vCPUs (AMD EPYC), summing to 54 s.", "VASP, PBE relaxation, 2 runs (8 atoms, spin-polarised): 3.4 min (3×3×3 k-mesh, 6 steps) and 3.8 min (100 k-points, 3 steps) on 16 vCPUs (AMD EPYC).", "VASP, PBE relaxation, 3 runs (spin-polarised): from 3.5 min (16 atoms, 12 k-points, 4 steps) to 17 min (32 atoms, 25 k-points, 3 steps) on 32 vCPUs, summing to 29 min.", "VASP, PBE single point with band energies (8 atoms, 100 k-points, bands at 164 k-points, spin-polarised): 3.7 min on 16 vCPUs (Intel Xeon).", "Together these used 31 vCPU-hours."]}}